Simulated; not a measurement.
{"formula": "Nb3Mn8In", "space_group": "Cm", "property": "magnetic moments under pressure", "method": {"name": "r²SCAN, from cells of slightly less and more volume with the shape and atoms relaxed, at 0 K", "program": "dft", "known_error": "In our tests of r²SCAN on three strongly magnetic metals, the net moment's fall with pressure was within 12% of the measured one in two of them, but three times too small in YFe₂, and in 29 crystals whose d ln m/d ln V was 1 or more, another meta-GGA found no magnetic order in half, and typically differed by a factor of two in the rest."}, "notes": ["r²SCAN can give V, Cr or Mn moments that are too large, or that the real metal lacks, and may then make it far too soft. In one test, on ten metals in which a third or more of the atoms were of those elements and had at least 1 μB, three bulk moduli were 24 to 43% below the measured ones, and the rest within 18%.", "The remaining notes are on the crystal's structure and ground state.", "A non-collinear magnetic order, of which none was calculated, may be lower.", "r²SCAN can give a metal moments that are too large, or that the real one lacks, and can choose the wrong order.", "r²SCAN's large moments on Mn made several metals' volumes over 5% too large in our tests."], "structure": {"cell": {"a": 8.684, "b": 5.135, "c": 8.075, "beta": 90.47}, "sites": [["Nb", "2a", 0, 0, 0], ["Nb", "2a", 0.0036, 0, 0.6548], ["Nb", "2a", 0.3158, 0, 0.1417], ["Mn", "2a", 0.4902, 0, 0.8276], ["Mn", "2a", 0.6587, 0, 0.073], ["Mn", "2a", 0.6679, 0, 0.576], ["Mn", "2a", 0.8394, 0, 0.3153], ["Mn", "4b", 0.0768, 0.247, 0.3229], ["Mn", "4b", 0.2499, 0.2477, 0.8303], ["In", "2a", 0.3287, 0, 0.513]], "relaxed_in": "r²SCAN", "starting_structure": "a guess, made by putting other elements into another crystal's structure, and relaxing or resizing it with learned potentials"}, "values": {"log_moment_slope_with_log_volume": 1.6, "hydrostatic_bulk_modulus_GPa": 88.9}, "ground_state": {"method": "r²SCAN", "program": "dft", "energy_above_hull_meV_per_atom": 14, "magnetic_order": "antiferromagnetic"}, "notes_on_the_results": {"notes": ["With 2% less and more volume (steps of 0.02 in ln V), and the shape and atoms relaxed, in the same magnetic order, the pressure changes by +1.82 and −1.73 GPa, which is a bulk modulus of 88.9 GPa. Each 1% of volume changes a by 0.33%, b by 0.37% and c by 0.30%, and the angles too.", "The integral of the spin density's size, which is 2.30 μB per atom, changes by −3.33% when squeezed and by +3.08% when stretched, so d ln m/d ln V is 1.60.", "The remaining notes are on the crystal's structure and ground state.", "The crystal's relaxation began in space group P3m1 with 12 atoms in the primitive cell, and didn't keep that symmetry."]}, "run_times": {"this_property": ["r²SCAN relaxation in a fixed cell, 7 runs (24 atoms, 240 k-points, spin-polarised): from 88 s (3 steps) to 5.8 min (5 steps) on 16 vCPUs, summing to 29 min."]}}